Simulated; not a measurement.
{"formula": "LaCu3Fe4O12", "space_group": "Im-3", "property": "effective masses", "method": {"name": "r²SCAN+U without spin–orbit coupling or phonons, as the bare bands' conductivity masses, averaged over each edge's carriers at 300 K", "program": "The DFT code and BoltzTraP2 26.3.1", "known_error": "We have no test on magnets or on bands as narrow as its electrons', whose masses depend strongly on the functional and the U, and whose real carriers often hop as small polarons."}, "notes": ["The distance to the next band is the least at one k-point, among the states within 0.1 eV of the edge.", "The moments are held in their order, which a real crystal may have lost at 300 K. Another order, even of nearly the same energy, can halve or double a heavy mass.", "These masses can depend strongly on the U, and with the same U two codes differed by a quarter in one of our tests. Real carriers in such a crystal may hop as small polarons, which are left out.", "The remaining notes are on the crystal's structure and ground state.", "The measured crystal that matches it was made under high pressure, and may be only metastable at normal pressure.", "In our tests on oxides, the gap in r²SCAN with a U missed measured ones by 0.5 eV on average, and was about as often too wide as too narrow.", "r²SCAN+U can choose the wrong magnetic order, or give one to a crystal that really has none."], "caution": "Some of these results are doubtful; see the notes after them.", "structure": {"cell": {"a": 7.425}, "sites": [["La", "2a", 0, 0, 0], ["Cu", "6b", 0, 0.5, 0.5], ["Fe", "8c", 0.25, 0.25, 0.25], ["O", "24g", 0, 0.1673, 0.313]], "relaxed_in": "r²SCAN+U (U = 2.5 eV on Fe)", "starting_structure": "a measured one from the Crystallography Open Database"}, "values": {"electron_mass_mₑ": 16, "electron_density_of_states_mass_mₑ": 29, "effective_density_of_conduction_states_at_300_K_per_cm3": 3.9e+21, "distance_to_the_next_conduction_band_of_its_spin_eV": 0.0, "hole_mass_mₑ": 2.2, "hole_density_of_states_mass_mₑ": 5.3, "effective_density_of_valence_states_at_300_K_per_cm3": 3.1e+20, "distance_to_the_next_valence_band_of_its_spin_eV": 0.0}, "ground_state": {"method": "r²SCAN+U", "program": "dft", "energy_above_hull_meV_per_atom": 0, "magnetic_order": "antiferromagnetic"}, "notes_on_the_results": {"notes": ["Three bands of one spin meet at the valence top.", "The gap of these bands, 1.04 eV, is well under HSE06's, 2.13, but HSE06 can overstate the gaps of such compounds, so either may be the nearer.", "The magnetic cell is twice as large as the crystal's primitive cell. That folds the bands, so the next band can be the same one, brought from another wavevector."]}, "run_times": {"this_property": ["r²SCAN+U single point with band energies, 8 runs (40 atoms, 5×5×5 k-mesh, spin-polarised): from 20 s (bands at 1 k-point) to 2.6 min (bands at 160 k-points) on 16 vCPUs (AMD EPYC), summing to 12 min.", "BoltzTraP2, band interpolation and Boltzmann transport (40 atoms, 28 bands, 160 irreducible k-points): 9 s on 4 vCPUs (AMD EPYC).", "Together these used 3.2 vCPU-hours."]}}